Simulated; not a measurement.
{"what": "Modifying a surface, as before an etch: added O, on 4H-SiC(000-1), with one H on each top C atom", "coverage": "1 O atom in the cell, which is 1.0 per nm², or 1/12 for each (1×1) cell of the unreconstructed face", "series": "The coverage changes, through 1, 2, 6, 12 and 24 in the cell.", "method": "Plane-wave PAW DFT in our DFT code, with a smooth cutoff centred on 570 eV, a Γ-centred 3×3 mesh, a dipole correction, and Gaussian smearing of 0.02 eV, extrapolated to zero. Slabs and gases were relaxed in r²SCAN+rVV10. RPBE, rev-vdW-DF2 and HSE06 are single points on the r²SCAN+rVV10 structures and lattice, and of those only rev-vdW-DF2 has dispersion. The cell keeps the untreated lattice, so a modified layer can be strained. Energies have no zero-point, thermal or spin–orbit terms, and none is a barrier. Each slab's energy had a search for lower electronic states, spin-polarised ones included (a lighter one in HSE06). Each gas is the lowest of a few shapes, in each functional's own lowest spin, which needn't be the measured ground state.", "starting_surface": "C₄₈H₂₄Si₄₈, over 98.3 Å². The slab was cut from the bulk crystal, with 4 bilayers and an H-capped back. The lowest bilayer and its H are held. It ends on a hexagonally stacked bilayer, which is one of this polytype's two sorts of terrace.", "search": "Basin hopping with short anneals, on the learned potentials PET-MAD-XS and PET-MAD-S (1.6), which have no spin, tried 4,243 structures, with the added atoms on the surface, in its bonds and beneath it. The lowest structures at a neighbouring coverage (after a further search) were also tried here, first on a learned potential. The structure shown was missed by this coverage's own search, and found by a further search from a neighbouring coverage's lowest. The surface's own atoms could move, but none was added or lost. A structure didn't count if a molecule had come off, if two like added atoms had bonded, if one lay among the held atoms, or if it stood over 6 Å above the starting top. DFT calculated 6 of them and relaxed 3, with PET-MAD-S choosing the optimiser's steps. The lowest in this cell needn't be the real surface's form, nor one that it can reach.", "known_errors": "This kind's check against measurements passed for structures, and missed for energies and levels. In r²SCAN+rVV10, 25 bond lengths of adatoms on metals, Si and Ge were off by a mean 1.3% (0.03 Å), and the commonest site was right in all 30 layers, though for I on Ni(100) the lowest structure was a rebuilt one, and not the measured overlayer. It overbound H, O, Cl and I on metals by a mean 12% of the bond to the free atom (0.41 eV in 14 cases, against a mark of 8%), and by 28% in the four with a halogen. On those 14, rev-vdW-DF2 erred by 12% and RPBE by 5%. They take the lowest calculated coverage, which can be below the measured one. In r²SCAN+rVV10, eight changes of a work function, ionisation energy or electron affinity were off by a mean 38% (0.51 eV, against a mark of 25%), and 11 of 12 measured signs were right. The largest error was 87% (2.6 eV), for O on diamond, where the search found a rebuilt layer that the real surface needn't have. No binding energy was checked on a semiconductor. Against nine measured enthalpies of reactions among main-group gases, the bare electronic energies were off by a mean 2% (0.16 eV) in r²SCAN+rVV10, 8% in RPBE, 5% in rev-vdW-DF2 and 2% in HSE06. Against four of tungsten's fluorides, which also lack spin–orbit coupling, r²SCAN+rVV10 overbound by a mean 7% (0.9 eV). Removal energies haven't been checked against measurements, and aren't etch rates. They can jump by several eV between coverages, with how well the hole heals. Of about 1,600 whose remaining atoms another calculation also reached, a fifth were over 10% lower with the rest in its lowest known form. RPBE's removal energies can be far below the others'. In one test each on Si, TiN and HfO₂, relaxing the slabs in RPBE at its own volume raised them by 1, 5 and 19% (up to 0.65 eV), which closed under a fifth of that difference. A second search, twice as hard and from another seed, ended over 0.05 eV a cell above or below the first in 3 of 78 plain overlayers, and in 33 of 76 rebuilt layers. Those 33 differed by a median 3% of the mean reaction energy (0.04 eV), and four by over 10%. On the same structures and one k-point, VASP differed from our DFT code by a mean 0.7% in both 173 reaction energies (0.01 eV) and 100 removal energies (0.03 eV). Lower structures can still have been missed. A rebuilt layer's shift of levels depends on the structure that its search ended in, which all the methods share. In 76 such layers a second search moved it by a mean 22% (0.24 eV) in r²SCAN+rVV10, and by up to 2 eV, with a change of sign. It moved 78 plain overlayers' shifts by a mean 4%, and seven of those by 0.05 to 0.5 eV.", "lowest_structure_in_r²SCAN+rVV10": "Back bonds broken in the cell: 3. Added atoms that lie beneath a neighbour: 0. Atoms other than H, N, O, S and halogens that lie over 1.2 Å from the starting places that they best match: 1 C (up to 3.4 Å; 1 lifted by over 1.5 Å, and at most 1.6). New bonds among the surface's own atoms: 1 C–C.", "reaction_energies_eV (negative is downhill)": [{"reaction": "1/2 O₂(g) → O(surface)", "mean_from_the_starting_surface": {"r²SCAN+rVV10": -1.81, "RPBE": -1.55, "rev-vdW-DF2": -1.89, "HSE06": -1.56}, "methods_on_its_sign": "they agree"}, {"reaction": "O(g) → O(surface)", "mean_from_the_starting_surface": {"r²SCAN+rVV10": -4.64, "RPBE": -4.44, "rev-vdW-DF2": -4.97, "HSE06": -4.27}, "methods_on_its_sign": "they agree"}, {"reaction": "H₂O(g) → O(surface) + H₂(g)", "mean_from_the_starting_surface": {"r²SCAN+rVV10": 0.68, "RPBE": 0.82, "rev-vdW-DF2": 0.53, "HSE06": 1.05}, "methods_on_its_sign": "they agree"}], "taking_off_an_atom": {"about": "The energy to take one atom of the surface into the gas, alone or with ligands from within 5 Å. PET-MAD-S ranked up to 12 unlike atoms that have enough within that reach, mostly with only their own and the nearest others, and DFT relaxed what the easiest of those left behind. That had no further search, so each value is an upper bound on its reaction's energy in this cell. A lone atom was taken from a modified site. Bonds and moves are net changes, since a like atom can drop into the hole. Only these products were tried.", "from_this_surface": [{"leaves_as": "Si(g)", "its_unpaired_electrons_in_r²SCAN+rVV10": 2, "energy_eV": {"r²SCAN+rVV10": 9.09, "RPBE": 7.7, "rev-vdW-DF2": 8.41, "HSE06": 8.78}, "methods_on_the_sign": "they agree", "bonds_cut": {"C–Si": 3, "Si–O": 1}, "net_bonds_gained_by_the_rest": {"C–C": 2, "C–Si": -1}, "atoms_tried": 3, "largest_move_of_the_rest_Å": 1.97, "with_the_rest_in_its_lowest_known_form": {"about": "Another calculation reached a lower structure of the remaining atoms, by taking SiO off the surface with added O (2 in the cell). Getting there from this one may take several hops, which weren't calculated.", "energy_eV": {"r²SCAN+rVV10": 7.92, "RPBE": 6.81, "rev-vdW-DF2": 7.43, "HSE06": 7.62}}}, {"leaves_as": "SiO(g)", "its_unpaired_electrons_in_r²SCAN+rVV10": 0, "energy_eV": {"r²SCAN+rVV10": 9.15, "RPBE": 6.95, "rev-vdW-DF2": 7.94, "HSE06": 8.76}, "methods_on_the_sign": "they agree", "bonds_cut": {"C–Si": 3, "Si–O": 2}, "net_bonds_gained_by_the_rest": {"C–C": 2, "Si–Si": 1, "C–Si": -2}, "its_ligands": "It had 1 of its 1 ligand already.", "atoms_tried": 7, "largest_move_of_the_rest_Å": 2.05, "with_the_rest_in_its_lowest_known_form": {"about": "Another calculation reached a lower structure of the remaining atoms, by taking SiH₄ off the surface with added H (4 in the cell). Getting there from this one may take several hops, which weren't calculated.", "energy_eV": {"r²SCAN+rVV10": 8.32, "RPBE": 6.52, "rev-vdW-DF2": 7.33, "HSE06": 8.02}}}], "from_the_starting_surface": [{"leaves_as": "Si(g)", "its_unpaired_electrons_in_r²SCAN+rVV10": 2, "energy_eV": {"r²SCAN+rVV10": 12.43, "RPBE": 11.65, "rev-vdW-DF2": 12.36, "HSE06": 12.65}, "methods_on_the_sign": "they agree", "bonds_cut": {"C–Si": 4}, "atoms_tried": 1, "largest_move_of_the_rest_Å": 0.59, "with_the_rest_in_its_lowest_known_form": {"about": "Another calculation reached a lower structure of the remaining atoms, by taking SiH₄ off the surface with added H (4 in the cell). Getting there from this one may take several hops, which weren't calculated.", "energy_eV": {"r²SCAN+rVV10": 11.87, "RPBE": 10.19, "rev-vdW-DF2": 10.94, "HSE06": 11.71}}}]}, "the_modified_layer": {"about": "All in r²SCAN+rVV10, as means over each group. For the surface's own atoms, two numbers are the values before and after the modification. Bonds are judged by distance. A back bond joins two of the starting surface's atoms, other than H and terminal groups, and counts as broken once it's 25% longer or another atom has gone into it. ICOHP (more negative for a stronger covalent bond, and not a bond energy) and the bond order ICOBI come from our DFT code's own, still provisional projection, and compare only between bonds of the same elements. Bader's charges are left out where their basins are in doubt. Löwdin's depend on the projection, and show only trends.", "added_atoms": [{"atoms": "1 O, bonded to 3 Si", "height_over_those_Å": 0.43, "Bader_charge_e": -1.71, "Löwdin_charge_e": -0.72, "O–Si": {"length_Å": 1.85, "range_Å": [1.82, 1.91], "ICOHP_eV": -5.78, "ICOBI": 0.55}}], "lowest_and_highest_added_atom_over_the_starting_top_Å": [-1.3, -1.3], "mean_distance_to_the_nearest_like_added_atom_Å": {"O": 10.65}, "the_surface's_atoms": [{"atoms": "3 Si, bonded to 1 O of the added atoms", "rise_Å": -0.03, "Bader_charge_e": [2.91, 2.95], "change_of_Löwdin_charge_e": 0.11, "back_bonds_an_atom": {"before": 4.0, "kept": 3.0, "broken": 1.0}, "kept_back_bonds": {"to": "C", "length_Å": [1.879, 1.852], "ICOHP_eV": [-7.16, -7.65], "ICOBI": [0.838, 0.887]}}], "broken_back_bonds_in_the_cell": 3}, "levels_eV": {"about": "The edges are the highest filled and lowest empty levels on the mesh, from the vacuum over the top face. The whole slab's are often states of its untreated back, so the upper half's take only levels with a third or more of their weight above about the starting slab's middle, and can jump by 1 eV or more as a level crosses that share. They are a thin slab's, which may be surface states, and aren't the bulk's ionisation energy or electron affinity.", "edges": {"r²SCAN+rVV10": {"before": {"whole_slab": [-4.09, -1.16], "upper_half": [-4.09, -1.16]}, "after": {"whole_slab": [-4.05, -1.6], "upper_half": [-4.05, -1.6]}}, "HSE06": {"before": {"whole_slab": [-4.46, -0.96], "upper_half": [-4.46, -0.96]}, "after": {"whole_slab": [-4.42, -1.41], "upper_half": [-4.42, -1.41]}}}, "rise_of_the_vacuum_level_over_the_held_atoms'_potential": {"r²SCAN+rVV10": 0.4, "RPBE": 0.38, "rev-vdW-DF2": 0.39, "HSE06": 0.42}}, "other_structures": {"others_that_r²SCAN+rVV10_relaxed_to_within_0.01_to_0.2_eV_a_cell": 0, "some_with_other_sites_or_bonds (which needn't be the next lowest)": [{"r²SCAN+rVV10_energy_above_this_one_eV_a_cell": 0.76, "added_atoms": "1 O bonded to 1 C and 1 H. Broken bonds of the surface's own: 0."}, {"r²SCAN+rVV10_energy_above_this_one_eV_a_cell": 0.94, "added_atoms": "1 O bonded to 3 Si. Broken bonds of the surface's own: 2. New ones: 1."}]}, "structure": {"about": "Relaxed in r²SCAN+rVV10, in Cartesian Å, and without its 60 deepest atoms.", "cell": [[10.652, 0.0, 0.0], [-5.326, 9.225, 0.0], [0.0, 0.0, 30.0]], "added": ["O 2.68 1.56 11.44"], "others": ["H 5.75 0.93 13.65", "H 0.50 8.40 13.65", "H -1.07 9.19 13.64", "C 5.28 0.03 13.25", "H -2.65 4.62 12.75", "H 5.32 6.16 12.75", "H 2.67 7.68 12.75", "H -0.02 6.14 12.75", "H 8.00 1.54 12.74", "H 0.04 3.05 12.74", "H 2.66 4.57 12.74", "H 5.28 3.06 12.74", "H 0.04 0.00 12.74", "C 5.28 0.02 11.70", "C -2.66 7.73 11.66", "C -2.66 4.61 11.65", "C 5.33 6.15 11.65", "C 2.66 7.69 11.65", "C 0.00 6.15 11.65", "C 7.98 1.54 11.64", "C 0.04 3.04 11.64", "C 5.28 3.06 11.64", "C 0.03 0.02 11.64", "C 2.67 4.57 11.64", "Si -3.52 6.22 11.10", "Si -0.95 7.69 11.07", "Si 7.09 3.08 11.05", "Si -0.88 4.61 11.05", "Si 1.77 6.14 11.05", "Si 4.45 7.69 11.05", "Si 7.07 0.00 11.05", "Si 4.45 4.62 11.04", "Si 9.76 1.53 11.04", "Si -3.54 9.14 11.03", "Si 4.44 1.53 11.00", "Si 1.78 3.07 11.00", "C 7.10 6.14 9.17", "C 7.10 3.07 9.16", "C 1.78 6.15 9.16", "C 7.10 0.00 9.16", "C -0.89 4.61 9.16", "C 4.44 7.69 9.16", "C -0.87 7.69 9.15", "C 4.44 4.61 9.15", "C 9.76 1.54 9.15", "C 1.77 0.02 9.15", "C 4.43 1.53 9.14", "C 1.78 3.07 9.14", "Si -2.66 7.68 8.54", "Si 7.98 4.62 8.53", "Si 2.67 7.69 8.53", "Si 5.34 6.15 8.53", "Si 0.00 6.15 8.53", "Si 7.98 1.54 8.52", "Si 0.00 0.00 8.52", "Si 5.33 3.08 8.52", "Si 0.00 9.21 8.52", "Si -0.01 3.08 8.52", "Si 2.67 4.62 8.52", "Si 2.66 1.53 8.50"]}, "run_times": ["r²SCAN+rVV10 relaxation of the starting surface in our DFT code, with other functionals' single points (120 atoms): 1,054 s on 16 vCPUs (Intel Xeon).", "r²SCAN+rVV10 relaxations of a gas in our DFT code, with other functionals' single points, 6 runs (1 to 3 atoms): 29 to 800 s each on 8 vCPUs (AMD EPYC).", "relaxations with the treatment undone, on the learned potential PET-MAD-S (1.6): 25 s on 16 vCPUs (AMD EPYC).", "r²SCAN+rVV10 relaxations of the surfaces that products leave behind, in our DFT code, with other functionals' single points, 2 runs (119 atoms): 2,658 to 4,807 s each on 16 vCPUs (Intel Xeon).", "HSE06 single points in our DFT code, from r²SCAN+rVV10's states, 2 runs (120 to 121 atoms): 54 to 82 s each on one H100.", "basin hopping on the learned potentials PET-MAD-XS and PET-MAD-S (1.6), 3 runs (121 atoms): 1,122 to 1,394 s each on 16 vCPUs (AMD EPYC, Intel Xeon).", "r²SCAN+rVV10 relaxations of a coverage's candidates in our DFT code, with other functionals' single points, 2 runs (121 atoms): 453 to 1,988 s each on 16 vCPUs (AMD EPYC, Intel Xeon).", "relaxations with a learned potential, and not DFT (121 atoms): 1 s on one shared H100."]}